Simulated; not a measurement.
{"formula": "CaLa14Al", "space_group": "P4/mmm", "property": "magnetic ground state among collinear orders", "method": {"name": "r²SCAN", "program": "dft", "known_error": "On metals with no moment on V to Ni or in an f shell in our tests, it told rightly whether a magnet has a net moment or is an antiferromagnet in 4 of 7, gave moments to 7 of 18 that have no magnetic order, and made weak magnets' moments several times too large. Its competing phases and elements may have used any of our builds. Put on one zero, their energies agreed within 0.13 meV per atom in nine of ten, but about one magnetic run in fifty ended in another state."}, "notes": ["The moments are spins alone, and a site's is that within a sphere whose radius is about 0.4 of its atom's shortest bond.", "A label such as La4 counts that element's sites, in the structure's order."], "caution": "Some of these results are doubtful; see the notes after them.", "values": {"magnetic_order": "antiferromagnetic", "kind_of_order_is_decided_in_this_method": true, "net_moment_μB_per_formula_unit": 0.0, "site_moments_μB": {"Ca": [0.27, -0.27], "La4": [0.54, -0.54], "La5": [0.12, -0.12], "Al": [0.04, -0.04]}, "list_of_orders": [{"order": "the ground state's order (spins opposed in none of the La4–La4 pairs at 5.26 Å and all at 10.25 Å)", "energy_meV_per_magnetic_atom": -51}, {"order": "spins opposed in all of the La4–La4 pairs at 5.26 Å and all at 10.25 Å (0.4 μB on La)", "energy_meV_per_magnetic_atom": -38}, {"order": "no moments", "energy_meV_per_magnetic_atom": 0}]}, "structure": {"cell": {"a": 7.463, "c": 10.363}, "sites": [["Ca", "1a", 0, 0, 0], ["La", "1b", 0, 0, 0.5], ["La", "1d", 0.5, 0.5, 0.5], ["La", "2e", 0, 0.5, 0.5], ["La", "2f", 0, 0.5, 0], ["La", "8r", 0.265, 0.265, 0.2447], ["Al", "1c", 0.5, 0.5, 0]], "relaxed_in": "r²SCAN", "starting_structure": "a calculated one from the Alexandria database"}, "ground_state": {"method": "r²SCAN", "program": "dft", "energy_above_hull_meV_per_atom": 44}, "notes_on_the_results": {"notes": ["By their coarse meshes of k-points, the list's energies can be several meV off.", "Spins are parallel out to 7.46 Å, and opposed in all of the La4–La4 pairs at 10.36 Å and in none at 10.55 Å. The spins form alternating (001) layers, 10.4 Å apart. Only some starts reach its moments, and DFT often gives such a metal moments that the real one lacks, so this one's may not be real.", "This is the lowest state found from 11 collinear starts. The list's distances and energies, per magnetic atom, are from rougher runs with fewer k-points, on the structure relaxed from parallel spins. With the two compared states relaxed and with the full k-points, this state lies 69 meV per magnetic atom below the state without moments. The atoms that count as magnetic here are 1/7 of the La."]}}